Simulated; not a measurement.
{"formula": "Fe2Ni", "space_group": "Pnma", "property": "relaxed structure and formation energy", "method": {"name": "r²SCAN", "program": "dft", "known_error": "On magnetic metals in our tests, it missed measured formation enthalpies by 0.08 eV per atom and volumes by 2% on average. Its competing phases and elements may have used any of our builds. Put on one zero, their energies agreed within 0.13 meV per atom in nine of ten, but about one magnetic run in fifty ended in another state."}, "notes": ["A learned potential took the relaxation's first steps, and DFT finished it. No distortion of lower symmetry was looked for, except any that an order of spins or orbitals brings, so the crystal may be unstable against one.", "The hull is built from a list of measured and predicted phases of these elements, in the same method. Most of those were relaxed by a learned potential and then loosely by DFT, which in a few left the potential's cell as it was.", "In our tests the cohesive energies of 22 transition metals missed by 0.4 eV per atom on average, and a compound carries its elements' errors in proportion.", "The states at the Fermi level are averaged over about 0.1 eV.", "A label such as Fe1 counts that element's sites, in the structure's order.", "The formation energy is relative to ferromagnetic bcc Fe and ferromagnetic fcc Ni.", "r²SCAN puts the magnetic metals Cr, Fe and Co too low in energy beside many of their compounds, so one that has been made can seem unstable, most of all where that element is among its competing phases. In our tests, the formation energies of CoSb, Co₂P, Zr₂Co, HfCo₂, FeGe, FeSi and Cr₃Si lay about 0.1 to 0.2 eV per atom above measured ones, but those of Pt's alloys with Cr or Fe (CrPt₃, FePt, FePt₃ and Fe₃Pt) lay about as far below.", "r²SCAN can give a metal moments that are too large, or that the real one lacks, and can choose the wrong order."], "structure": {"cell": {"a": 5.196, "b": 3.415, "c": 7.76}, "sites": [["Fe", "4c", 0.1266, 0.25, 0.0778], ["Fe", "4c", 0.1247, 0.25, 0.7407], ["Ni", "4c", 0.1217, 0.25, 0.414]], "relaxed_in": "r²SCAN", "before_relaxation": {"source": "a calculated one from the Alexandria database", "space_group": "Pnma", "cell": {"a": 5.084, "b": 3.567, "c": 7.634}, "sites": [["Fe", "4c", 0.1229, 0.25, 0.0788], ["Fe", "4c", 0.1304, 0.25, 0.742], ["Ni", "4c", 0.1191, 0.25, 0.4145]]}}, "values": {"formation_energy_eV_per_atom": -0.026, "energy_above_hull_meV_per_atom": 53, "cohesive_energy_eV_per_atom": 4.69, "band_gap_eV": 0.0, "states_at_fermi_level_per_eV_per_atom": 0.62, "unenhanced_sommerfeld_coefficient_mJ_per_K2_per_mol_of_atoms": 1.46, "density_g_per_cm3": 8.22, "volume_Å3_per_atom": 11.47, "magnetic_order": "ferromagnetic", "kind_of_order_is_decided_in_this_method": true, "net_moment_μB_per_formula_unit": 6.32, "dimensions_of_bonding": 3, "is_polar": false, "nearest_neighbours_Å": {"Fe–Ni": 2.45, "Fe–Fe": 2.47}, "neighbours": {"Fe1": "7 Fe at 2.47 to 2.62 Å and 5 Ni at 2.50 to 2.62 Å [cuboctahedron]", "Fe2": "5 Ni (2 at 2.45, 1 at 2.53 and 2 at 2.54 Å) and 7 Fe at 2.49 to 2.62 Å [cuboctahedron]", "Ni": "10 Fe at 2.45 to 2.62 Å and 2 Ni at 2.51 Å [cuboctahedron]"}, "lowest_mixture_of_other_formulas": [{"formula": "FeNi", "space_group": "P4/mmm", "share_of_atoms": 0.571, "formation_energy_eV_per_atom": -0.105, "structure_is_from": "the Materials Project"}, {"formula": "Fe8Ni", "space_group": "I4/mmm", "share_of_atoms": 0.429, "formation_energy_eV_per_atom": -0.044, "structure_is_from": "Alexandria"}], "energy_above_that_mixture_meV_per_atom": 53}, "notes_on_the_results": {"notes": ["Another structure of this formula, one from Alexandria in space group Cmcm, lies 16 meV per atom below the crystal. That structure has a formation energy of −0.042 eV per atom and 11.6 Å³ per atom, and is listed with 6 atoms in its primitive cell. On its own mesh of k-points, that structure's gap is zero in r²SCAN."]}, "run_times": {"relaxation_and_ground_state": ["The learned potential PET-OMat, first guess at the structure, which DFT may not use (12 atoms): 9 s on 4 vCPUs (AMD EPYC).", "r²SCAN single point, 11 runs (12 atoms): from 8 s (240 k-points, light settings) to 33 s (240 k-points, spin-polarised, light settings) on 4 vCPUs (AMD EPYC), summing to 4.1 min.", "r²SCAN single point, 14 runs (spin-polarised): from 10 s (12 atoms, 240 k-points, light settings) to 65 s (48 atoms, 64 k-points, light settings) on 16 vCPUs (AMD EPYC), summing to 4.8 min.", "r²SCAN relaxation, 5 runs (12 atoms, spin-polarised): from 21 s (288 k-points, 7 steps) to 47 s (288 k-points, 9 steps) on 16 vCPUs (AMD EPYC), summing to 2.6 min.", "r²SCAN single point with band energies (12 atoms, 660 k-points, bands at 275 k-points, spin-polarised): 35 s on 16 vCPUs (AMD EPYC).", "Together these used 2.4 vCPU-hours."]}}